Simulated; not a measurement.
{"formula": "Mn5Al", "space_group": "Cmmm", "property": "magnetic ground state among collinear orders", "method": {"name": "r²SCAN", "program": "dft", "known_error": "On metals of V to Ni other than oxides and halides in our tests, it told rightly whether a magnet has a net moment or is an antiferromagnet in 82 of 96, made strong magnets' net moments 14% too large on average, and gave moments to 13 of 22 that have no magnetic order. Its competing phases and elements may have used any of our builds. Put on one zero, their energies agreed within 0.13 meV per atom in nine of ten, but about one magnetic run in fifty ended in another state."}, "notes": ["The moments are spins alone, and a site's is that within a sphere whose radius is about 0.4 of its atom's shortest bond.", "A label such as Mn1 counts that element's sites, in the structure's order.", "Moments that are too large can reverse the polarisation's sign, as they do in iron.", "In our tests r²SCAN made most magnetic metals' net moments too large, a few by over half. A weak moment can be several times too large, and even a large one may not be real.", "r²SCAN's large moments on Mn made several metals' volumes over 5% too large in our tests."], "caution": "Some of these results are doubtful; see the notes after them.", "structure": {"cell": {"a": 3.87, "b": 11.063, "c": 3.867}, "sites": [["Mn", "2a", 0, 0, 0], ["Mn", "4i", 0, 0.334, 0], ["Mn", "4j", 0, 0.1692, 0.5], ["Al", "2c", 0.5, 0, 0.5]], "relaxed_in": "r²SCAN", "starting_structure": "a calculated one from the Alexandria database"}, "values": {"magnetic_order": "ferrimagnetic", "kind_of_order_is_decided_in_this_method": false, "net_moment_μB_per_formula_unit": 1.97, "magnetisation_T": 0.28, "site_moments_μB": {"Mn1": 3.23, "Mn2": [3.11, -3.68], "Mn3": [3.11, -3.67], "Al": -0.07}, "spin_polarisation_at_fermi_level_percent": -11, "list_of_orders": [{"order": "the ground state's order (spins opposed in all of the Mn3–Mn3 pairs at 2.63 Å, all of the Mn2–Mn3 pairs at 2.66 Å and half of the Mn1–Mn2 pairs at 2.67 Å)", "energy_meV_per_magnetic_atom": -161}, {"order": "spins opposed in all of the Mn3–Mn3 pairs at 2.63 Å, all of the Mn2–Mn3 pairs at 2.66 Å and all of the Mn1–Mn2 pairs at 2.67 Å", "energy_meV_per_magnetic_atom": -137}, {"order": "spins opposed in none of the Mn3–Mn3 pairs at 2.63 Å, none of the Mn2–Mn3 pairs at 2.66 Å and all of the Mn1–Mn2 pairs at 2.67 Å", "energy_meV_per_magnetic_atom": -136}, {"order": "parallel spins", "energy_meV_per_magnetic_atom": 0}]}, "ground_state": {"method": "r²SCAN", "program": "dft", "energy_above_hull_meV_per_atom": 24}, "notes_on_the_results": {"notes": ["By their coarse meshes of k-points, the list's energies can be several meV off.", "The polarisation is averaged over about 0.1 eV, and is negative since it favours the minority spin.", "The crystal's relaxation moved far from the starting structure.", "The magnetic order is undecided, since most of the net moment is that of Mn spins, alone or in chains or layers, on which the other spins' couplings largely cancel, and no order was obtained that differs only in that these alternate. The values are for the one that ends lowest. Spins are opposed in all of the Mn3–Mn3 pairs at 2.63 Å and in all of the Mn2–Mn3 pairs at 2.66 Å.", "This is the lowest state found from 44 collinear starts. The list's distances and energies, per Mn, are from rougher runs with fewer k-points, on one structure close to the final one. With the two compared states relaxed and with the full k-points, this state lies 39 meV per Mn below the state that parallel spins led to. Some spins of a parallel start turned over by themselves, so there is no relaxed parallel state to compare with. The list leaves out further states, from −123 up.", "By our own fit to the orders' energies, the couplings compete. So a non-collinear order, which this search leaves out, may be lower.", "In its magnetic order, a distortion shifts atoms by up to 0.08 Å, which is averaged out in the structure that is given."]}}